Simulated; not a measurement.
{"series": "Exchange of OEt in Si(OEt)4 with a co-reactant, in the gas", "what_changes": "the co-reactant", "about": "These values are gathered from the members' own records, and the series may have further members that aren't given here. A pair of members is compared in the methods that have both. The methods disagree on it if two put it in opposite orders, each by more than any stated margin, and it's otherwise too close to tell if one is within that margin. Signs are counted likewise. A percentage is null where the mean size is within the margin. Agreement between methods doesn't show that they're right.", "quantities": [{"quantity": "the reaction's enthalpy at 298 K, in kJ/mol", "methods_and_checks": ["Single points, in Gaussian bases, on PBE0-D3(BJ) structures, with shared vibrational and spin–orbit terms. CCSD(T) is in a triple-zeta basis, with MP2's correction to quadruple zeta. A member may never have been made. The check that follows covers only the members that are marked as within it. On 30 measured exchange enthalpies (nearly all the mean, per ligand, of replacing all of a centre's halides, methyls or hydrides with HF or water), ωB97M-V is off by a mean of 5 kJ/mol (11%), and passes the marks that were set beforehand."], "members": [{"member": "HF, which leaves F on the centre and gives H–OEt", "ωB97M-V": -32.9, "PBE0-D3(BJ)": -32.4, "r²SCAN-D4": -37.4, "ωB97M(2)": -33.5, "CCSD(T)": -32.6}, {"member": "NH3, which leaves NH2 on the centre and gives H–OEt", "ωB97M-V": 51.6, "PBE0-D3(BJ)": 48.1, "r²SCAN-D4": 52.7, "ωB97M(2)": 51.3, "CCSD(T)": 53.8}, {"member": "H2O, which leaves OH on the centre and gives H–OEt", "ωB97M-V": 6.6, "PBE0-D3(BJ)": 5.4, "r²SCAN-D4": 4.6, "ωB97M(2)": 6.1, "CCSD(T)": 7.5}, {"member": "H2S, which leaves SH on the centre and gives H–OEt", "ωB97M-V": 59.8, "PBE0-D3(BJ)": 48.9, "r²SCAN-D4": 56.6, "ωB97M(2)": 57.4, "CCSD(T)": 61.9}], "agreement": {"margin": 4.0, "all methods": {"on_each_member's_sign": {"agree": 4, "disagree": 0}, "on_each_pair's_order": {"agree": 5, "disagree": 0, "too_close_to_tell": 1}}, "PBE0-D3(BJ) against ωB97M-V": {"on_each_member's_sign": {"agree": 4, "disagree": 0}, "on_each_pair's_order": {"agree": 5, "disagree": 0, "too_close_to_tell": 1}, "mean_difference": -3.77, "mean_absolute_difference_as_percent_of_the_mean_size": 10.7, "mean_absolute_difference_in_changes_between_members_as_percent_of_their_mean_size": 11.3}, "r²SCAN-D4 against ωB97M-V": {"on_each_member's_sign": {"agree": 4, "disagree": 0}, "on_each_pair's_order": {"agree": 5, "disagree": 0, "too_close_to_tell": 1}, "mean_difference": -2.15, "mean_absolute_difference_as_percent_of_the_mean_size": 7.2, "mean_absolute_difference_in_changes_between_members_as_percent_of_their_mean_size": 5.6}, "ωB97M(2) against ωB97M-V": {"on_each_member's_sign": {"agree": 4, "disagree": 0}, "on_each_pair's_order": {"agree": 6, "disagree": 0}, "mean_difference": -0.95, "mean_absolute_difference_as_percent_of_the_mean_size": 2.5, "mean_absolute_difference_in_changes_between_members_as_percent_of_their_mean_size": 2.0}, "CCSD(T) against ωB97M-V": {"on_each_member's_sign": {"agree": 4, "disagree": 0}, "on_each_pair's_order": {"agree": 6, "disagree": 0}, "mean_difference": 1.37, "mean_absolute_difference_as_percent_of_the_mean_size": 3.6, "mean_absolute_difference_in_changes_between_members_as_percent_of_their_mean_size": 2.1}}}, {"quantity": "the saddle point's enthalpy over the separate reactants at 298 K, in kJ/mol", "methods_and_checks": ["Single points, in Gaussian bases, on PBE0-D3(BJ) structures, with shared vibrational and spin–orbit terms. CCSD(T) is in a triple-zeta basis, with MP2's correction to quadruple zeta. A member may never have been made. The check that follows covers only the members that are marked as within it. A check on 9 measured activation energies (of β-hydride elimination from alkyls of B, Al and Ga, and of the decay of SiH4, Si2H6 and GeH4) missed its marks, as only 5 gave a saddle in PBE0. With ωB97M-V added for such saddles, 9 of the same cases give one, and ωB97M-V is off by a mean of 10 kJ/mol (6.3%), and most on Si2H6, whose saddle lies under its products. Its changes between like molecules are 83% off, and too few are clear for a verdict. Any complex of the two reactants isn't calculated here. Where a Lewis acid meets a base such as NH3 or H2O, the barrier from their complex can be higher by 100 kJ/mol or more."], "members": [{"member": "HF, which leaves F on the centre and gives H–OEt", "ωB97M-V": 47.2, "PBE0-D3(BJ)": 48.9, "r²SCAN-D4": 38.0, "ωB97M(2)": 52.0, "CCSD(T)": 57.1}, {"member": "NH3, which leaves NH2 on the centre and gives H–OEt", "ωB97M-V": 117.6, "PBE0-D3(BJ)": 107.8, "r²SCAN-D4": 107.1, "ωB97M(2)": 120.7, "CCSD(T)": 123.5}, {"member": "H2O, which leaves OH on the centre and gives H–OEt", "ωB97M-V": 83.7, "PBE0-D3(BJ)": 80.7, "r²SCAN-D4": 74.4, "ωB97M(2)": 87.7, "CCSD(T)": 90.1}, {"member": "H2S, which leaves SH on the centre and gives H–OEt", "ωB97M-V": 121.1, "PBE0-D3(BJ)": 108.7, "r²SCAN-D4": 109.7, "ωB97M(2)": 124.9, "CCSD(T)": 127.8}], "agreement": {"margin": 4.0, "all methods": {"on_each_member's_sign": {"agree": 4, "disagree": 0}, "on_each_pair's_order": {"agree": 5, "disagree": 0, "too_close_to_tell": 1}}, "PBE0-D3(BJ) against ωB97M-V": {"on_each_member's_sign": {"agree": 4, "disagree": 0}, "on_each_pair's_order": {"agree": 5, "disagree": 0, "too_close_to_tell": 1}, "mean_difference": -5.87, "mean_absolute_difference_as_percent_of_the_mean_size": 7.3, "mean_absolute_difference_in_changes_between_members_as_percent_of_their_mean_size": 19.2}, "r²SCAN-D4 against ωB97M-V": {"on_each_member's_sign": {"agree": 4, "disagree": 0}, "on_each_pair's_order": {"agree": 5, "disagree": 0, "too_close_to_tell": 1}, "mean_difference": -10.1, "mean_absolute_difference_as_percent_of_the_mean_size": 10.9, "mean_absolute_difference_in_changes_between_members_as_percent_of_their_mean_size": 3.1}, "ωB97M(2) against ωB97M-V": {"on_each_member's_sign": {"agree": 4, "disagree": 0}, "on_each_pair's_order": {"agree": 5, "disagree": 0, "too_close_to_tell": 1}, "mean_difference": 3.93, "mean_absolute_difference_as_percent_of_the_mean_size": 4.2, "mean_absolute_difference_in_changes_between_members_as_percent_of_their_mean_size": 2.1}, "CCSD(T) against ωB97M-V": {"on_each_member's_sign": {"agree": 4, "disagree": 0}, "on_each_pair's_order": {"agree": 5, "disagree": 0, "too_close_to_tell": 1}, "mean_difference": 7.22, "mean_absolute_difference_as_percent_of_the_mean_size": 7.8, "mean_absolute_difference_in_changes_between_members_as_percent_of_their_mean_size": 4.8}}}]}